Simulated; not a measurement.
{"formula": "CuInHfS4", "space_group": "Imma", "property": "point defect", "of": {"defect": "Al on Hf's site"}, "method": {"name": "r²SCAN supercell at one k-point, searched from several starting structures in PBEsol, corrected for its size, and set against HSE06's band edges", "program": "VASP 6.6.1, with our DFT code for the band edges and the permittivity, and pydefect 0.10.1 for the correction", "known_error": "Twenty-four acceptors' levels were 0.26 eV from measured ones on average, and mostly too deep; formation energies were 0.5 eV off for Schottky and Frenkel pairs, nearly all in halides, and a like calculation of neutral oxygen vacancies was 0.8 eV off."}, "notes": ["Charges from +1 to −1 were calculated, in a supercell of 56 atoms whose images lie 10.4 Å apart. There, at one mean-value k-point, away from Γ, VASP relaxed eight defect structures with PBEsol, and then, with r²SCAN, the best at each charge that the defect held. A relaxation stops, often at its first step in the second functional, once it is predicted to gain under 4 meV more in the first or 8 meV in the second, and that gain is counted. One that runs out of steps may have up to 50 meV left. The size correction (after Kumagai and Oba) uses a static permittivity of 16 to 31 by axis, from our DFT code's perturbation theory with r²SCAN. That functional gives this crystal a direct gap of only 0.54 eV, so the permittivity is a rough one, from a coarse k-mesh that avoids the points of high symmetry.", "Only the nearest neighbours are listed, so longer bonds may be left out.", "The remaining notes are on the crystal's structure and ground state.", "r²SCAN puts Cu's and Ag's filled d levels too high, so such a compound's gap is typically 0.6 to 1.1 eV too narrow, and can close."], "values": {"host_band_gap_eV": 1.3, "stable_charges": [0, -1], "transition_levels": [{"charges": "0/-1", "above_valence_band_eV": 0.02, "below_conduction_band_eV": 1.28, "kind": "shallow acceptor"}], "formation_energy_with_fermi_level_at_valence_band_top_eV": {"0": 1.1, "-1": 1.12}, "formation_energy_with_fermi_level_in_mid_gap_eV": 0.47, "growth_for_these_energies": {"favours_the_defect": "most", "chemical_potentials_from_elements_at_0_K_eV": {"Al": -3.15, "Hf": -5.27}, "in_equilibrium_with": ["the phases into which the crystal would decompose, in its place", "solid HfS₂ from the Materials Project", "solid CuInS₂ from the Materials Project", "solid HfS₃ from the Materials Project", "solid CuAlS₂ from the Materials Project", "solid CuIn₅S₈ from the Materials Project"]}}, "structure": {"cell": {"a": 7.321, "b": 7.398, "c": 10.643}, "sites": [["Cu", "4e", 0, 0.25, 0.6203], ["In", "4a", 0, 0, 0], ["Hf", "4c", 0.25, 0.25, 0.25], ["S", "8h", 0, 0.0093, 0.2546], ["S", "8i", 0.2469, 0.25, 0.0085]], "relaxed_in": "r²SCAN", "starting_structure": "a calculated one from the Alexandria database"}, "ground_state": {"method": "r²SCAN", "program": "our DFT code", "energy_above_hull_meV_per_atom": 26, "magnetic_order": "none"}, "notes_on_the_results": {"notes": ["Aligned by the mean electrostatic potential, HSE06's valence-band top lies 0.60 eV below r²SCAN's, and its conduction-band bottom 0.14 eV above r²SCAN's, whose gap is 0.56 eV with the supercell's settings. These values leave out spin–orbit coupling, which hardly changes the ground state's gap. Unless it is said below, a deep level stays put while those edges move, so its depth changes by that edge's shift.", "The level (0/−1) is shallow: no deeper state of its hole was found by a search that began in PBEsol, and a hydrogen-like model with a calculated band mass of 0.61 free-electron masses binds it by roughly 0.018 eV.", "At a charge of −1, it has 6 S at 2.46 to 2.49 Å, where Hf had 6 S at 2.56 Å.", "These energies put the crystal 26 meV per atom above its competing phases of other formulas, which is within the functional's error, so it is taken as level with them, which narrows the chemical potentials' range or fixes them.", "With the Fermi level less than 0.17 eV below the conduction-band bottom its energy is below zero, so it would form until it had pushed the Fermi level back."]}, "run_times": {"this_property": ["Our DFT code, r²SCAN single point (14 atoms, 45 k-points): 16 s on 4 vCPUs (Intel Xeon).", "Our DFT code, HSE06 single point (14 atoms, 4×4×4 k-mesh): 1.7 min on 16 vCPUs (Intel Xeon).", "Our DFT code, r²SCAN single point with band energies (14 atoms, 4×4×4 k-mesh, bands at 4 k-points): 14 s on 4 vCPUs (Intel Xeon).", "Our DFT code, r²SCAN DFPT permittivity and Born charges with their ground state (14 atoms, 3×3×3 k-mesh): 4.8 min on 16 vCPUs (Intel Xeon).", "Our DFT code, r²SCAN DFPT Γ-point phonons with their ground state (14 atoms, 3×3×3 k-mesh): 13 min on 16 vCPUs (Intel Xeon).", "pydefect, finite-size charge corrections, 7 runs: 2 to 3 s each on 4 vCPUs (AMD EPYC), summing to 17 s.", "Its runs, timed or not, include those on the perfect crystal, and any on an element, but not those behind its hull of competing phases."]}}